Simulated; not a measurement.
{"formula": "CoFe2(PO4)3", "space_group": "R-3c", "property": "altermagnetism and spin splitting", "method": {"name": "r²SCAN+U (U = 2.3 eV on Co and 2.5 eV on Fe)", "program": "dft", "known_error": "Its classing of a given order agreed with a second analysis for all 137 antiferromagnets in our tests, and r²SCAN overstated the largest splitting by 40% in the one metal that we set against photoemission (Yang et al., arXiv:2405.12575)."}, "notes": ["These values belong to the calculated collinear order, which may well not be the real one, and another order would have others.", "In the calculated order, spins are opposed in all of the Co–Fe pairs at 2.92 Å and in all of the Fe–Fe pairs at 4.18 Å. The real crystal's pattern can be another.", "The remaining notes are on the crystal's structure and ground state.", "In our tests on oxides, the gap in r²SCAN with a U missed measured ones by 0.5 eV on average, and was about as often too wide as too narrow.", "r²SCAN+U can choose the wrong magnetic order, or give one to a crystal that really has none."], "caution": "The crystal's structure or ground state is in some doubt; see the notes after the results.", "values": {"is_altermagnet": true, "largest_spin_moment_within_a_sphere_μB": 3.96, "wave_type": "g", "mean_splitting_in_the_top_1_eV_of_filled_states_eV": 0.015, "mean_splitting_in_the_bottom_1_eV_of_empty_states_eV": 0.015, "largest_splitting_in_those_filled_states_eV": 0.128, "is_clearly_below_other_sorts_of_order": false, "best_other_order_less_best_altermagnet_meV_per_magnetic_atom": null}, "structure": {"cell": {"a": 8.566, "c": 20.042}, "sites": [["Co", "6b", 0, 0, 0], ["Fe", "12c", 0, 0, 0.1457], ["P", "18e", 0.2983, 0, 0.25], ["O", "36f", 0.0099, 0.177, 0.9285], ["O", "36f", 0.0128, 0.2053, 0.3121]], "relaxed_in": "r²SCAN+U (U = 2.3 eV on Co and 2.5 eV on Fe)", "starting_structure": "a calculated one from the Alexandria database"}, "ground_state": {"method": "r²SCAN+U", "program": "dft", "energy_above_hull_meV_per_atom": 60, "magnetic_order": "antiferromagnetic", "kind_of_order_is_decided_in_this_method": false}, "notes_on_the_results": {"notes": ["It is an altermagnet, of g-wave type. No translation or inversion takes one spin's atoms to the other's, but a twofold rotation does. So the two spins' bands are split, with a sign that changes across four surfaces through Γ. Of the orders that were searched, the best that isn't an altermagnet came out no higher than it. That compares the best order of each sort on the structure and k-points of the search's rougher runs, and so leaves out what each gains by relaxing. An order that alternates from cell to cell is no altermagnet. For each of the 3 distinct ways to double the cell, the one that is most like this order was also run, with no atom moved from this order's own relaxed structure. The lowest of those, which alternates across the (101) planes, lies 7.8 meV per Co or Fe atom higher.", "The splittings leave out spin–orbit coupling, and are between each band and the same band of the other spin at its k-point. A mean splitting is over a mesh of 251 k-points that is skewed to keep off the planes where symmetry allows no splitting. The largest splitting found in the top 1 eV of the filled states is 0.13 eV, between −1.13 and −1.00 eV from the valence top, at a point near k = (0.14, 0.2, 0.67). Bands are paired in order of energy, which understates a splitting where they cross. Here k is in the reciprocal axes of the conventional cell.", "The remaining notes are on the crystal's structure and ground state.", "The magnetic order is undecided, since the runs disagree on how the lowest states rank.", "Against the structure on which the magnetic orders were first compared, the lowest one's relaxation strains the crystal by up to 2.2% and shifts atoms by up to 0.09 Å."]}, "run_times": {"this_property": ["r²SCAN+U single point with band energies (36 atoms, 105 k-points, bands at 125 k-points, spin-polarised): 94 s on 16 vCPUs (AMD EPYC).", "r²SCAN+U single point, 4 runs (spin-polarised): from 27 s (36 atoms, 48 k-points) to 1.8 min (72 atoms, 24 k-points) on 16 vCPUs (AMD EPYC), summing to 4.3 min.", "Together these used 94 vCPU-minutes."]}}